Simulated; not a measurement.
{"material": "amorphous Ge₂₉As₁₂Te₅₉", "nominal_atomic_percent": {"As": 12.0, "Ge": 29.0, "Te": 59.0}, "how_its_cells_were_made": "A learned potential (a NEP) cooled 6 melts of about 100 atoms (starting temperature 1200 K) at 0.7 K/ps, under 0.3 GPa, and another, PET-MAD, annealed them. VASP, in r²SCAN+rVV10 without spin, then relaxed each glass's atoms and volume at 0 K. The melts were cooled under a load, which was chosen to bring six trial glasses near their measured densities. So fast a quench leaves more disorder than a real glass has, and the composition may really crystallise or unmix.", "cell": "Number 1 of 6. One cell's values scatter about the glass's.", "atoms_in_the_cell": {"As": 12, "Ge": 29, "Te": 59}, "structure": {"method": "A learned potential's quench, last relaxed in r²SCAN+rVV10 by our DFT code.", "cubic_cell_side_angstrom": 14.854, "positions_angstrom": {"As": [[13.22, 3.91, 13.78], [7.87, 11.23, 14.61], [8.3, 14.58, 12.34], [12.9, 6.29, 6.88], [5.86, 6.22, 0.51], [8.52, 12.71, 6.46], [11.83, 11.69, 5.15], [10.45, 8.39, 12.37], [7.15, 9.0, 13.73], [6.79, 5.42, 13.22], [8.06, 2.44, 1.07], [9.47, 11.68, 4.29]], "Ge": [[2.01, 4.21, 6.21], [4.2, 4.76, 5.13], [4.29, 5.48, 8.85], [5.36, 2.64, 4.03], [2.0, 11.48, 2.6], [13.5, 2.72, 5.55], [14.44, 14.43, 10.86], [2.95, 13.93, 9.97], [12.94, 12.23, 2.99], [3.83, 4.92, 1.01], [12.43, 9.71, 11.87], [11.24, 8.06, 3.32], [8.64, 4.26, 14.35], [3.01, 10.39, 8.33], [10.22, 0.02, 6.89], [13.86, 6.61, 11.3], [8.3, 8.06, 0.91], [13.33, 4.44, 3.57], [0.11, 4.73, 0.46], [13.62, 1.07, 1.79], [10.41, 0.79, 3.5], [6.98, 14.36, 5.33], [9.1, 12.21, 12.64], [9.46, 9.14, 10.25], [6.0, 1.95, 14.63], [13.04, 9.53, 9.42], [4.7, 12.42, 8.75], [5.09, 11.58, 5.02], [5.05, 8.72, 9.31]], "Te": [[11.12, 5.76, 4.84], [12.84, 9.3, 5.11], [12.47, 0.29, 5.32], [0.83, 9.25, 1.95], [10.06, 3.13, 12.47], [6.64, 14.26, 9.27], [3.81, 2.27, 1.2], [13.97, 1.42, 14.0], [4.4, 13.93, 5.81], [13.39, 10.46, 1.09], [14.38, 8.45, 13.12], [4.7, 8.52, 14.49], [0.75, 3.14, 2.45], [5.58, 3.28, 12.45], [4.89, 10.89, 11.08], [2.03, 11.07, 10.66], [11.79, 12.16, 12.64], [3.17, 9.97, 4.47], [0.91, 14.8, 8.58], [0.95, 10.86, 6.78], [3.87, 6.95, 10.93], [14.8, 7.62, 9.07], [11.57, 2.87, 2.1], [3.58, 12.66, 0.83], [2.1, 0.23, 12.3], [6.55, 4.04, 8.96], [14.06, 11.83, 8.75], [8.23, 11.43, 10.33], [9.57, 2.62, 6.56], [6.23, 11.73, 2.64], [6.98, 8.16, 3.24], [3.23, 6.23, 3.18], [2.19, 3.93, 8.79], [12.79, 3.78, 7.84], [9.06, 9.05, 4.83], [7.08, 14.38, 2.7], [9.95, 10.12, 0.92], [6.53, 10.64, 6.94], [11.27, 6.24, 11.15], [0.28, 6.09, 5.41], [4.57, 6.93, 6.67], [11.38, 13.83, 1.63], [12.48, 1.49, 10.32], [6.07, 14.31, 13.8], [0.41, 13.33, 3.54], [8.38, 5.93, 7.99], [1.11, 1.88, 5.49], [4.59, 1.28, 9.28], [10.03, 6.12, 0.68], [14.67, 4.17, 11.6], [10.88, 14.31, 9.38], [10.2, 0.74, 13.82], [6.88, 1.92, 6.36], [13.59, 6.48, 1.82], [7.57, 7.37, 10.2], [2.15, 5.76, 14.09], [10.87, 9.03, 8.06], [7.18, 4.2, 2.85], [1.24, 13.11, 14.03]]}}, "density": {"method": "The volume that VASP's r²SCAN+rVV10 gave after the learned potential's quench.", "known_error": "It was about 4% under the measured density in 32 chalcogenide glasses and films.", "g_per_cm3": 5.34}, "thermal_conductivity": {"method": "Calculated by the harmonic theory of Allen and Feldman, in r²SCAN+rVV10 without spin, by our plane-wave PAW DFT code. That relaxed the cell's atoms again at its volume, to 0.003 eV/Å, and found its force constants by perturbation theory, at 300 eV and Γ. They were interpolated to 4×4×4 wavevectors. The long-ranged forces of the Born charges are left out in this cell, where the filled and empty levels at that k-point, which may be a defect's, lie within 0.5 eV, and the levels there are smeared by 0.05 eV. A mode's diffusivity sums its couplings to the others by the heat flux, and we gave that sum's delta function a Gaussian's standard deviation of 0.3 meV, which is four spacings of the lower half of the modes. The modes have Bose–Einstein statistics, and the structure is frozen at every temperature. Anharmonicity, the long free paths of sound waves, any electrons' heat and a film's interfaces are left out.", "known_error": "It usually reads low, and it failed its check on changes. For about 35 chalcogenide glasses and films at room temperature, it gave a median of about 0.75 of the measured value, and 0.6 to 1.15 for eight in ten. Most bulk selenides read about 0.7, as did Ge₂Sb₂Te₅, the best-measured film, while one laboratory's films and two Te-rich glasses mostly read high. It followed the changes among bulk Ge–Ga–Se glasses, but among like tellurides it did worse than assuming none. Other temperatures are unchecked, and many such glasses soften or crystallise below 600 K.", "cautions": ["Some of these results are doubtful; see the notes after them."], "at_300_k_w_per_m_k": 0.128, "along_x_y_and_z_at_300_k_w_per_m_k": [0.131, 0.136, 0.118], "by_temperature_w_per_m_k": {"100 K": 0.12, "150 K": 0.125, "200 K": 0.127, "250 K": 0.128, "300 K": 0.128, "400 K": 0.129, "500 K": 0.129, "600 K": 0.129}, "notes_on_the_results": {"cautions": ["In this cell, some interpolated modes away from Γ are imaginary, and are left out."]}}, "run_times": ["r²SCAN+rVV10 relaxation, perturbation theory and Allen–Feldman sums in our DFT code (100 atoms): 2,917 s on 16 vCPUs (AMD EPYC)."]}